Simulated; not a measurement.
{"formula": "ScSI", "space_group": "Pmmn", "property": "the gap and the moments in a hybrid functional", "method": {"name": "a hybrid functional, starting from the crystal as relaxed in r²SCAN+rVV10", "program": "dft", "settings": {"hybrid": "PBE0"}, "run_in": "PBE0", "as_run": ["The DFT code calculated the crystal as relaxed in r²SCAN+rVV10, with no atom moved, in PBE0, which has 25% exact exchange at every range, with the rest of exchange and correlation from PBE."], "in_general": "Bands and any moments are made self-consistent in the hybrid from the ground state's magnetic order, with atoms held and without spin–orbit coupling. The less a crystal screens, the more exact exchange it needs. In our tests against 125 nonmagnetic solids' measured gaps, HSE06 was mostly nearer where PBE0 gave under 5 eV, which averaged 0.5 too wide. PBE0 was nearer above. Beyond 6.5 eV both fell short. The DFT code gives the levels and the moments, and our own scripts find the band edges among them.", "caveats": ["Spin–orbit coupling, which is left out, may narrow this gap. In our tests on 207 iodides, pooled over methods from PBE and r²SCAN to hybrids and G₀W₀, it took 0.2 eV off the gap in the median, and up to 0.5."]}, "notes": ["The DFT code calculated the crystal as relaxed in r²SCAN+rVV10, with no atom moved, in PBE0, which has 25% exact exchange at every range, with the rest of exchange and correlation from PBE."], "structure": {"origin_choice": 2, "cell": {"a": 3.901, "b": 5.07, "c": 8.939}, "sites": [["Sc", "2a", 0.25, 0.25, 0.1122], ["S", "2b", 0.25, 0.75, 0.0767], ["I", "2b", 0.25, 0.75, 0.6512]], "relaxed_in": "r²SCAN+rVV10", "starting_structure": "a calculated one, made by putting other elements into a structure from the Materials Project or the Crystallography Open Database and relaxing it with the learned potential PET-OMat"}, "values": {"band_gap_by_PBE0_in_eV": 3.32}, "notes_on_the_results": {"notes": ["Band gap (PBE0): 3.32 eV, indirect, from Γ to a point near k = (0.25, 0, 0.5). The least direct gap is 3.43 eV, at Γ. Spin–orbit coupling, which is left out, may narrow this gap. In our tests on 207 iodides, pooled over methods from PBE and r²SCAN to hybrids and G₀W₀, it took 0.2 eV off the gap in the median, and up to 0.5. r²SCAN+rVV10's own gap is 1.99 eV, from Γ to a point near k = (0.17, 0, 0.5), and its least direct gap is 2.04 eV. Here k is in the reciprocal axes of the conventional cell."]}, "run_times": {"this_calculation": ["PBE0 single point with band energies (6 atoms, 64 k-points, bands at 5 k-points): 19 s on 16 vCPUs (AMD EPYC)."]}}